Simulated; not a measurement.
{"formula": "Sc2HfGa9", "space_group": "P4/mmm", "property": "Bader charges", "method": {"name": "r²SCAN, with Bader's analysis of the density", "program": "our DFT code", "known_error": "In our tests on over 100 crystals, our DFT code's and VASP's mean charges of an element differed by 0.01 e in the median, and by about 0.3 e at most, in perchlorates, where our DFT code's match a calculation with all the electrons."}, "notes": ["A Bader charge is not an oxidation state: in a salt it's usually smaller, and in an alloy it also counts how the atoms share the space.", "Our own script averages the atoms' charges, and gives any maximum of the density on a bond between two like atoms of a non-metal or metalloid to those atoms.", "Electrons between the atoms, as in an electride, count as an atom's unless the density has a maximum there.", "The values leave out spin–orbit coupling."], "values": {"mean_charges_e": {"Sc": 1.4, "Hf": 1.31, "Ga": -0.46}, "mean_basin_volumes_Å3": {"Sc": 11.2, "Hf": 15.0, "Ga": 18.3}}, "structure": {"cell": {"a": 4.073, "c": 12.206}, "sites": [["Sc", "2g", 0, 0, 0.3321], ["Hf", "1a", 0, 0, 0], ["Ga", "1c", 0.5, 0.5, 0], ["Ga", "2e", 0, 0.5, 0.5], ["Ga", "2h", 0.5, 0.5, 0.3334], ["Ga", "4i", 0, 0.5, 0.1672]], "relaxed_in": "r²SCAN", "starting_structure": "a calculated one from the Alexandria database"}, "ground_state": {"method": "r²SCAN", "program": "our DFT code", "energy_above_hull_meV_per_atom": 9, "magnetic_order": "none"}, "run_times": {"this_property": ["Our DFT code, r²SCAN single point with Bader charges (12 atoms, 432 k-points): 23 s on 4 vCPUs (AMD EPYC)."]}}